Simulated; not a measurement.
{"formula": "La4Sb3", "space_group": "I-43d", "property": "surface energy and work function", "of": {"face": "(1 1 0)", "terminations": ["half a plane of Sb, with La at 0.74 Å beneath it as cut", "half a plane of Sb, with La at 0.74 Å beneath it as cut"]}, "method": {"name": "r²SCAN+rVV10 on a slab", "program": "dft", "known_error": "In our r²SCAN tests, work functions were 0.2 eV too low on average and up to 0.7 (37 faces of 16 crystals), and five elements' mean surface energies within 21% of measurement; compounds' are untested."}, "notes": ["The surface stress is rough: in our test on one face of a metal, it went from 0.8 to 1.9 N/m with the mesh and the thickness.", "The cut leaves half of one plane on each side, and a face that ends in a whole plane can have very different values.", "The cut breaks 18.1 La–Sb (3.22 to 3.48 Å) and 6.0 La–La (3.73 Å) bonds per nm², for the two new faces together.", "The slab's two sides end in the same planes, but their atoms may lie differently, so its energy and stress are their means, and any pair of numbers has one for each.", "The slab is bare and stoichiometric. A learned potential (PET-OMat) chose its cut and starting positions, from which r²SCAN+rVV10 relaxed it, with its middle held. A reconstruction may have been missed, and no other thickness was tried.", "The values leave out spin–orbit coupling."], "values": {"mean_surface_energy_J_per_m2": 1.07, "work_function_eV": [3.28, 3.28], "mean_tensile_surface_stress_averaged_over_directions_N_per_m": 0.3, "outer_atoms_move_out_from_slab_middle_A": [{"Sb": -0.21}, {"Sb": -0.21}]}, "structure": {"cell": {"a": 9.675}, "sites": [["La", "16c", 0.0708, 0.0708, 0.0708], ["Sb", "12a", 0.375, 0, 0.25]], "relaxed_in": "r²SCAN+rVV10", "starting_structure": "a measured one from the Crystallography Open Database", "slab": {"atoms": 56, "thickness_A": 13.7, "surface_cell": {"a": 8.38, "b": 16.04, "gamma": 100.0}}}, "ground_state": {"method": "r²SCAN+rVV10", "program": "dft", "energy_above_hull_meV_per_atom": 0, "magnetic_order": "none"}, "notes_on_the_results": {"notes": ["Another cut of this face gives 1.07 J/m², as the mean of its two sides."]}, "run_times": {"this_property": ["The learned potential PET-OMat, first guess at the structure, which DFT may not use (14 atoms): 6 s on 4 vCPUs (AMD EPYC).", "The learned potential PET-OMat, screening and relaxations of candidate slabs, 3 runs (at most 112 atoms): from 54 s (1 face) to 4.0 min (8 faces) on 16 vCPUs, summing to 6.2 min.", "r²SCAN+rVV10 relaxation in a fixed cell, 6 runs (cell with vacuum): from 1.9 min (28 atoms, 25 k-points, 5 steps) to 11 min (56 atoms, 15 k-points, 5 steps) on 16 vCPUs (AMD EPYC), summing to 28 min.", "r²SCAN+rVV10 relaxation in a fixed cell (84 atoms, 10 k-points, cell with vacuum, 5 steps): 9.9 min on 32 vCPUs (AMD EPYC).", "r²SCAN+rVV10 single point, 12 runs: from 87 s (14 atoms, 476 k-points) to 11 min (84 atoms, 14 k-points, cell with vacuum) on 16 vCPUs (AMD EPYC), summing to 46 min.", "Together these used 27 vCPU-hours.", "These runs were for 7 cuts of its faces together."]}}